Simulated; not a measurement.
{"formula": "Co3Se4", "space_group": "Fd-3m", "property": "dielectric response", "method": {"name": "r²SCAN finite displacements for the vibrations and the Born charges, by forces and Berry phases, and HSE06 perturbation theory for the electronic permittivity, at 0 K, in its magnetic order", "program": "dft", "known_error": "In our tests of this method on magnetic insulators in which HSE06 gave a value, most of them with a U, the electronic permittivity was typically 5% from the measured one (12 crystals, whose mean errors reached 10%), and the static one typically 7% (15, many measured at room temperature, whose mean errors reached 21%)."}, "notes": ["Perturbation theory here doesn't take r²SCAN with spin, so the electronic permittivity is HSE06's, on the same structure.", "The indices and the reflectance, at normal incidence, hold well below the gap and above the vibrations, and the polarisability is by Clausius and Mossotti's relation.", "Tensors have x along a and y in the plane of a and b, and a Born tensor is that of the atom at its site's listed position, with a row for each direction of the field. An element's sites are numbered in the structure's order.", "The listed frequencies are harmonic, at Γ and transverse, with each degenerate set given once. Stability away from Γ wasn't calculated.", "The remaining notes are on the crystal's structure and ground state.", "r²SCAN's large moments can open a gap in a chalcogenide or pnictide of Fe, Co or Ni that is really a metal, as FeSe is, though a real gap may also be over twice as wide.", "r²SCAN can choose the wrong magnetic order, or give one to a crystal that really has none."], "caution": "Some of these results are doubtful; see the notes after them.", "values": {"static_permittivity": 14.7, "electronic_permittivity": 13.6, "ionic_permittivity": 1.1, "refractive_index": 3.68, "principal_refractive_indices": [3.683, 3.683, 3.683], "birefringence": 0.0, "reflectance_below_the_gap": 0.328, "electronic_polarisability_Å3_per_formula_unit": 24.0, "static_permittivity_tensor": [[14.7, 0, 0], [0, 14.7, 0], [0, 0, 14.7]], "electronic_permittivity_tensor": [[13.6, 0, 0], [0, 13.6, 0], [0, 0, 13.6]], "born_charges_e": [{"site": "Co1", "mean": 1.86}, {"site": "Co2", "mean": 0.58, "tensor": [[0.58, -0.01, -0.01], [-0.01, 0.58, -0.01], [-0.01, -0.01, 0.58]]}, {"site": "Se", "mean": -0.75, "tensor": [[-0.75, 0.1, 0.1], [0.1, -0.75, 0.1], [0.1, 0.1, -0.75]]}], "infrared_active_frequencies_cm-1": [123, 236, 277, 293], "permittivity_that_each_adds": [0.7, 0.13, 0.12, 0.15], "other_optical_frequencies_cm-1": [117, 122, 157, 167, 189, 208, 225, 238, 256, 258, 262, 291], "highest_polar_longitudinal_frequency_cm-1": 294}, "structure": {"origin_choice": 2, "cell": {"a": 9.983}, "sites": [["Co", "8a", 0.125, 0.125, 0.125], ["Co", "16d", 0.5, 0.5, 0.5], ["Se", "32e", 0.2618, 0.2618, 0.2618]], "relaxed_in": "r²SCAN", "starting_structure": "a calculated one from the Materials Project"}, "ground_state": {"method": "r²SCAN", "program": "dft", "energy_above_hull_meV_per_atom": 0, "magnetic_order": "antiferromagnetic", "kind_of_order_is_decided_in_this_method": false}, "notes_on_the_results": {"notes": ["Of the 1.10 that the ions add to the mean permittivity, 0.70 comes from the vibration at 123 cm⁻¹ (kinetic energy 57% Se and 43% Co), 0.15 from that at 293 cm⁻¹ (77% Co and 23% Se) and 0.13 from that at 236 cm⁻¹ (79% Co and 21% Se). The polar vibrations' mean frequency, weighted by what each adds and taken over inverse squares, is 145 cm⁻¹.", "The lowest optical vibration's kinetic energy is 71% Se and 29% Co, and the highest one's 77% Co and 23% Se.", "Where the gap without exact exchange is narrow or closed, as it is here, HSE06's electronic permittivity can be far off.", "Whether it has a gap depends on its magnetic state, since it is a metal in at least one other that was tried.", "The structure's symmetry forbids piezoelectricity.", "For comparison, the crystal was relaxed again and calculated wholly in PBEsol, with a U of 3.32 eV on Co. Its volume there is 1.5% smaller. That gives a mean electronic permittivity of 28.94 and a static one of 29.8, with the lowest vibration at 110 cm⁻¹. That relaxation, and any run in PBEsol with phonons or Berry phases, count in this record's times, but not in its values.", "The remaining notes are on the crystal's structure and ground state.", "The magnetic order is undecided, since the states that were compared may fill their orbitals differently."]}, "run_times": {"this_property": ["r²SCAN finite-difference Γ-point phonons with their ground state (14 atoms, 6×6×6 k-mesh, spin-polarised): 7.8 min on 16 vCPUs (AMD EPYC).", "r²SCAN single point with Berry-phase polarisation, 5 runs (14 atoms, 6×6×6 k-mesh, spin-polarised): 67 s to 3.4 min each on 16 vCPUs (AMD EPYC), summing to 13 min.", "HSE06 single point (14 atoms, 3×3×3 k-mesh, spin-polarised): 37 s on 16 vCPUs (AMD EPYC).", "HSE06 DFPT permittivity and Born charges with their ground state (14 atoms, 3×3×3 k-mesh, 6×6×6 k-mesh for the field's response in a reduced basis, 2×2×2 k-mesh for the exact exchange in that response, spin-polarised): 18 min on 32 vCPUs (AMD EPYC).", "PBEsol+U single point, 5 runs (14 atoms, spin-polarised): from 7 s (3×3×3 k-mesh, light settings) to 25 s (6×6×6 k-mesh) on 4 vCPUs (AMD EPYC), summing to 75 s.", "PBEsol+U search for the lowest filling of the orbitals, 2 runs (14 atoms, 2×2×2 k-mesh, spin-polarised, light settings): 5 to 98 s each on 4 vCPUs (AMD EPYC).", "PBEsol+U relaxation (14 atoms, 4×4×4 k-mesh, spin-polarised, 5 steps): 24 s on 4 vCPUs (AMD EPYC).", "PBEsol+U single point with band energies, 3 runs (14 atoms, 6×6×6 k-mesh, spin-polarised): from 34 s (bands at 30 k-points) to 46 s (bands at 34 k-points) on 4 vCPUs (AMD EPYC), summing to 2.0 min.", "PBEsol+U DFPT Γ-point phonons, permittivity and Born charges with their ground state (14 atoms, 6×6×6 k-mesh, 10×10×10 k-mesh for the field's response in a reduced basis, spin-polarised): 8.3 min on 32 vCPUs (AMD EPYC).", "Together these used 20 vCPU-hours."]}}